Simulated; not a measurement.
{"formula": "K2WBr2Cl4", "space_group": "I4/m", "property": "magnetic ordering temperature, exchange couplings and magnons", "method": {"name": "r²SCAN+U+rVV10 (U = 3 eV on W) fit to collinear orders' energies, with a classical Monte Carlo", "program": "The DFT code and UppASD 6.0.2", "known_error": "On oxides and fluorides with a U it was mostly too low, and came within a quarter of the measured ordering temperature for 7 of 9 in our first test but only 1 of 11 in a second, where it gave 0.1 to 2 times the measured one, and it was far too high for a ferromagnetic iodide."}, "notes": ["The couplings are from the energies of collinear orders, with the relaxed crystal held. 10 runs were made, in cells of up to 36 atoms. The k-meshes have 12 to 36 points.", "The magnons are from linear spin-wave theory without anisotropy.", "The Curie–Weiss temperature is much rougher than an ordering temperature, and can have the wrong sign where couplings compete.", "A coupling's neighbours are the number of such pairs that an atom of its first site has, on average.", "With the same couplings, quantum spins S would have mean-field and Curie–Weiss temperatures (S + 1)/S times as large as these classical ones.", "With a U the couplings and magnons may still be too strong. Classical spins order too low, which can hide that in the temperature.", "The values leave out spin–orbit coupling.", "The remaining notes are on the crystal's structure and ground state.", "The magnetic orders were compared without spin–orbit coupling, which is strong on W, and can change which is lowest.", "r²SCAN+U+rVV10 can choose the wrong magnetic order, or give one to a crystal that really has none."], "caution": "The crystal's structure or ground state is in some doubt; see the notes after the results.", "structure": {"cell": {"a": 6.79, "c": 10.77}, "sites": [["K", "4d", 0, 0.5, 0.25], ["W", "2a", 0, 0, 0], ["Br", "4e", 0, 0, 0.2412], ["Cl", "8h", 0.184, 0.298, 0]], "relaxed_in": "r²SCAN+U+rVV10 (U = 3 eV on W)", "starting_structure": "a calculated one, made by putting other elements into a structure from the Materials Project or the Crystallography Open Database and relaxing it with the learned potential PET-OMat"}, "values": {"neel_temperature_K": 10, "mean_field_temperature_K": 14, "curie_weiss_temperature_K": -17, "model_keeps_the_order": true, "magnon_bandwidth_meV": 4.0, "fastest_magnon_speed_km_per_s": 3.3, "slowest_magnon_speed_km_per_s": 1.8, "mean_spins_with_what_they_induce_μB": {"W": 2.0}, "chief_couplings": [{"pair": "W–W", "distance_Å": 6.79, "neighbours": 4, "spins": "parallel", "J_meV": -0.11}, {"pair": "W–W", "distance_Å": 7.21, "neighbours": 8, "spins": "opposed", "J_meV": -0.5}]}, "ground_state": {"method": "r²SCAN+U+rVV10", "program": "dft", "energy_above_hull_meV_per_atom": 0, "magnetic_order": "antiferromagnetic"}, "notes_on_the_results": {"notes": ["They are fitted to E = −Σ J e·e over pairs of unit vectors, so a positive J favours parallel spins. There are 2 couplings, out to 7.2 Å, which take in those of longer bonds. The fit misses the energies by 0.01 meV per spin, where those energies span 4.0 meV per spin.", "All of one atom's couplings add up to: W +3.58 meV. In such a sum each counts as positive where it favours this order. In the model, parallel spins lie 4.0 meV per spin above this order, with the structure held.", "In the model this order is stable against every small turn, so no spiral, canting or other order lies lower.", "The remaining notes are on the crystal's structure and ground state.", "The gap in r²SCAN+U+rVV10 may be too narrow, but a U on Mo or W can also open a gap in a crystal that is really a metal."]}, "run_times": {"this_property": ["r²SCAN+U+rVV10 single point, 10 runs (spin-polarised): from 6 s (18 atoms, 36 k-points) to 24 s (36 atoms, 12 k-points) on 16 vCPUs (Intel Xeon), summing to 2.4 min.", "UppASD, classical Heisenberg Monte Carlo temperature scan with the model's ground state and spin waves (2 spins and 12 couplings per cell, supercells of some thousands of spins): 14 s on 16 vCPUs (Intel Xeon).", "Together these used 42 vCPU-minutes."]}}